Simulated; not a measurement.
{"formula": "Mo8Mn", "space_group": "I4/mmm", "property": "relaxed structure and formation energy", "method": {"name": "r²SCAN", "program": "dft", "known_error": "On magnetic metals in our tests, it missed measured formation enthalpies by 0.08 eV per atom and volumes by 2% on average. Its competing phases and elements may have used any of our builds. Put on one zero, their energies agreed within 0.13 meV per atom in nine of ten, but about one magnetic run in fifty ended in another state."}, "notes": ["A learned potential took the relaxation's first steps, and DFT finished it. No distortion of lower symmetry was looked for, except any that an order of spins or orbitals brings, so the crystal may be unstable against one.", "The hull is built from a list of measured and predicted phases of these elements, in the same method. Most of those were relaxed by a learned potential and then loosely by DFT, which in a few left the potential's cell as it was.", "In our tests the cohesive energies of 22 transition metals missed by 0.4 eV per atom on average, and a compound carries its elements' errors in proportion.", "The states at the Fermi level are averaged over about 0.1 eV.", "A label such as Mo1 counts that element's sites, in the structure's order.", "The formation energy is relative to bcc Mo and antiferromagnetic δ-Mn (lower in r²SCAN than its usual form).", "Our list of phases has no other structure of this formula, so none was compared.", "r²SCAN can give a metal moments that are too large, or that the real one lacks, and can choose the wrong order."], "structure": {"cell": {"a": 9.4, "c": 3.142}, "sites": [["Mo", "8h", 0.3324, 0.3324, 0], ["Mo", "8i", 0.3304, 0, 0], ["Mn", "2a", 0, 0, 0]], "relaxed_in": "r²SCAN", "before_relaxation": {"source": "a guess, made by putting other elements into a known structure and scaling its cell", "space_group": "I4/mmm", "cell": {"a": 9.352, "c": 3.134}, "sites": [["Mo", "8h", 0.3292, 0.3292, 0], ["Mo", "8i", 0.3361, 0, 0], ["Mn", "2a", 0, 0, 0]]}}, "values": {"formation_energy_eV_per_atom": 0.047, "energy_above_hull_meV_per_atom": 47, "cohesive_energy_eV_per_atom": 5.32, "band_gap_eV": 0.0, "states_at_fermi_level_per_eV_per_atom": 0.65, "unenhanced_sommerfeld_coefficient_mJ_per_K2_per_mol_of_atoms": 1.53, "density_g_per_cm3": 9.84, "volume_Å3_per_atom": 15.42, "magnetic_order": "antiferromagnetic", "kind_of_order_is_decided_in_this_method": true, "net_moment_μB_per_formula_unit": 0.0, "dimensions_of_bonding": 3, "is_polar": false, "nearest_neighbours_Å": {"Mo–Mo": 2.7, "Mo–Mn": 2.73}, "neighbours": {"Mo1": "12 Mo (6 at 2.70 and 6 at 3.13 to 3.15 Å) and 2 Mn at 2.73 Å", "Mo2": "13 Mo (8 at 2.70 to 2.75 and 5 at 3.13 to 3.19 Å) and 1 Mn at 3.11 Å", "Mn": "12 Mo (8 at 2.73 and 4 at 3.11 Å) and 2 Mn at 3.14 Å"}, "lowest_mixture_of_other_formulas": [{"formula": "Mo", "share_of_atoms": 0.889}, {"formula": "Mn", "share_of_atoms": 0.111}], "energy_above_that_mixture_meV_per_atom": 47}, "run_times": {"relaxation_and_ground_state": ["The learned potential PET-OMat, first guess at the structure, which DFT may not use (9 atoms): 9 s on 4 vCPUs (AMD EPYC).", "r²SCAN single point, 5 runs (9 atoms, spin-polarised): from 10 s (81 k-points) to 33 s (648 k-points) on 4 vCPUs (AMD EPYC), summing to 95 s.", "r²SCAN single point, 7 runs (spin-polarised): from 9 s (9 atoms, 768 k-points, light settings) to 68 s (36 atoms, 192 k-points, light settings) on 16 vCPUs (AMD EPYC), summing to 3.5 min.", "r²SCAN relaxation, 4 runs (spin-polarised): from 17 s (18 atoms, 144 k-points, 5 steps) to 26 s (18 atoms, 324 k-points, 3 steps) on 16 vCPUs (AMD EPYC), summing to 83 s.", "r²SCAN single point with band energies (18 atoms, 324 k-points, bands at 108 k-points, spin-polarised): 38 s on 16 vCPUs (AMD EPYC).", "Together these used 95 vCPU-minutes."]}}